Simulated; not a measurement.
{"pair": "Mo–Au", "atomic_numbers": [42, 79], "series": ["Short-range repulsion between Mo and another atom", "Short-range repulsion between Au and another atom"], "about": "The energy of two neutral atoms as they're pushed together, over that of the separate atoms in the same method. It sets how an ion scatters and slows in plasma etching, sputtering and implantation. Each value is that of the lowest electronic state found with the nuclei at rest. A real collision can be too fast to stay in that state, and can eject electrons, and in a solid the neighbours change the last few eV.", "method": "All-electron calculations in PySCF, spin-unrestricted, with scalar relativity (spin-free X2C), Gaussian nuclei, density fitting and no spin–orbit coupling. The basis is Dyall's uncontracted all-electron triple-zeta one, to which we added even-tempered diffuse functions, and d and f functions in its gaps. It has no counterpoise correction. Of the functionals, r²SCAN is the main one, and only ωB97M-V has a term for dispersion.", "search": "At each distance r²SCAN searched the spins and the numbers of filled σ, π, δ and φ orbitals, in the like double-zeta basis, with real orbitals and the symmetry C2v. It moved one electron at a time, tried the neighbouring distances' configurations and orbitals, and tried opposite spins on the two atoms. The other methods ranked up to twelve of its configurations within 2 eV of its lowest, in that basis. Its own lowest few and each of theirs were then run in the triple-zeta basis, where each method gives its lowest. They all start from r²SCAN's orbitals, so they can miss a state that it puts higher or lacks, as where Hartree–Fock would part the two spins further, or slide into another of the same symmetry. No solution's stability was tested, so one may be a saddle point, and too high. For each free atom, up to eight within 2 eV were run in every method. A d-block atom was also run from every high-spin filling of its s and d orbitals, and of their hybrids. Under about 100 eV, Hartree–Fock then made a like search of its own for the pair, and gives the lower of its two results. MP2 and CCSD(T) weren't run on that search's states.", "formulas": "ZBL, Kr–C and Molière aren't calculations of this pair. They're the general screened Coulomb formulas that simulators of sputtering and implantation use, with the last two on Firsov's screening length, as in SDTrimSP's manual (Mutzke et al., report IPP 2019-02).", "numerical_checks": "A sample of 89 pairs was searched again, about twice as widely. Atoms with open d shells are the hardest to search, and there is one such atom in 39 of those pairs, and two in 14. Of the sample's 1845 distances, the second search was over 0.05 eV lower at 5 (at worst by 0.08 eV, for Mg–La at 2.2 Å, or 4% of its energy of 2.11 eV), and the first at 4 (at worst by 0.12 eV, for Br–Zr at 2 Å, or 7.1% of its energy of -1.67 eV). At 24 test geometries of 12 pairs, a much finer grid, exact integrals on the same density, and dropping fewer nearly dependent functions each moved r²SCAN's repulsion by at most 0.004 eV, and at most 0.7%.", "lab_check": "This sort of pair hasn't been checked against measurements, which we have only for pairs of noble gases. Pairs of noble gases missed our check against 26 curves of 14 pairs, which were fitted to the scattering of fast beams between 1954 and 1974, and mostly come from one review (Leonas, Sov. Phys. Usp. 15, 266 (1973)). At the middles of those curves, from 0.4 to 78 eV, r²SCAN's closest approach is off by a mean 5.4% (the mark was 5%, the signed mean is +3.7% and the worst 13%), CCSD(T)'s by 5.4% and the ZBL formula's by 9.7%. In its changes between pairs, of a mean 0.61 Å, r²SCAN is off by 21% (the mark was a third), with the right sign in 219 of the 222 over 0.1 Å.", "free_atoms_in_r²SCAN": {"Mo": {"spin": 6, "highest_filled_level_eV": -4.82}, "Au": {"spin": 1, "highest_filled_level_eV": -6.33}}, "energies_eV": [{"distance_Å": 0.35, "r²SCAN": 11053.3, "LDA": 11026.2, "PBE0": 11047.0, "ωB97M-V": 11052.3, "Hartree–Fock": 11070.4, "ZBL": 11969.5, "Kr–C": 10643.3, "Molière": 12249.6}, {"distance_Å": 0.4, "r²SCAN": 7595.9, "LDA": 7573.6, "PBE0": 7590.6, "ωB97M-V": 7594.8, "Hartree–Fock": 7608.6, "ZBL": 8213.6, "Kr–C": 7224.7, "Molière": 8699.2}, {"distance_Å": 0.45, "r²SCAN": 5292.7, "LDA": 5275.5, "PBE0": 5288.5, "ωB97M-V": 5291.6, "Hartree–Fock": 5300.8, "ZBL": 5796.9, "Kr–C": 5038.8, "Molière": 6306.1}, {"distance_Å": 0.5, "r²SCAN": 3762.2, "LDA": 3748.4, "PBE0": 3759.2, "ωB97M-V": 3761.6, "Hartree–Fock": 3768.8, "ZBL": 4185.2, "Kr–C": 3593.8, "Molière": 4640.8}, {"distance_Å": 0.6, "r²SCAN": 2051.7, "LDA": 2041.6, "PBE0": 2049.8, "ωB97M-V": 2051.4, "Hartree–Fock": 2057.4, "ZBL": 2299.6, "Kr–C": 1927.6, "Molière": 2595.7}, {"distance_Å": 0.7, "r²SCAN": 1191.4, "LDA": 1183.3, "PBE0": 1190.0, "ωB97M-V": 1191.1, "Hartree–Fock": 1196.5, "ZBL": 1332.0, "Kr–C": 1090.3, "Molière": 1496.3}, {"distance_Å": 0.8, "r²SCAN": 704.0, "LDA": 697.7, "PBE0": 703.0, "ωB97M-V": 703.9, "Hartree–Fock": 708.4, "ZBL": 802.6, "Kr–C": 640.5, "Molière": 881.1}, {"distance_Å": 0.9, "r²SCAN": 422.0, "LDA": 417.2, "PBE0": 421.3, "ωB97M-V": 422.0, "Hartree–Fock": 425.6, "ZBL": 499.1, "Kr–C": 386.6, "Molière": 527.1}, {"distance_Å": 1.0, "r²SCAN": 258.5, "LDA": 254.7, "PBE0": 258.0, "ωB97M-V": 258.5, "Hartree–Fock": 261.6, "ZBL": 318.7, "Kr–C": 238.0, "Molière": 319.3}, {"distance_Å": 1.1, "r²SCAN": 161.3, "LDA": 158.1, "PBE0": 161.0, "ωB97M-V": 161.2, "Hartree–Fock": 164.6, "ZBL": 208.3, "Kr–C": 148.7, "Molière": 195.4}, {"distance_Å": 1.2, "r²SCAN": 102.2, "LDA": 99.24, "PBE0": 102.0, "ωB97M-V": 102.1, "Hartree–Fock": 105.8, "ZBL": 139.0, "Kr–C": 94.0, "Molière": 120.6}, {"distance_Å": 1.3, "r²SCAN": 65.41, "LDA": 62.62, "PBE0": 65.34, "ωB97M-V": 65.44, "Hartree–Fock": 69.41, "ZBL": 94.55, "Kr–C": 59.94, "Molière": 74.92}, {"distance_Å": 1.4, "r²SCAN": 42.1, "LDA": 39.45, "PBE0": 42.15, "ωB97M-V": 42.23, "Hartree–Fock": 46.43, "ZBL": 65.42, "Kr–C": 38.49, "Molière": 46.83}, {"distance_Å": 1.5, "r²SCAN": 27.04, "LDA": 24.68, "PBE0": 27.36, "ωB97M-V": 27.45, "Hartree–Fock": 31.76, "ZBL": 45.98, "Kr–C": 24.86, "Molière": 29.42}, {"distance_Å": 1.6, "r²SCAN": 16.82, "LDA": 14.82, "PBE0": 17.31, "ωB97M-V": 17.67, "Hartree–Fock": 21.55, "ZBL": 32.77, "Kr–C": 16.14, "Molière": 18.56}, {"distance_Å": 1.8, "r²SCAN": 5.52, "LDA": 3.95, "PBE0": 6.09, "ωB97M-V": 6.446, "Hartree–Fock": 9.788, "ZBL": 17.25, "Kr–C": 6.884, "Molière": 7.477}, {"distance_Å": 2.0, "r²SCAN": 0.578, "LDA": -0.675, "PBE0": 1.094, "ωB97M-V": 1.358, "Hartree–Fock": 4.141, "ZBL": 9.439, "Kr–C": 2.974, "Molière": 3.049}, {"distance_Å": 2.2, "r²SCAN": -1.467, "LDA": -2.479, "PBE0": -1.048, "ωB97M-V": -0.886, "Hartree–Fock": 1.356, "ZBL": 5.317, "Kr–C": 1.298, "Molière": 1.256}, {"distance_Å": 2.4, "r²SCAN": -2.162, "LDA": -2.988, "PBE0": -1.837, "ωB97M-V": -1.751, "Hartree–Fock": 0.073, "ZBL": 3.061, "Kr–C": 0.571, "Molière": 0.522}], "closest_approach": {"about": "The turning point of a head-on collision with that energy in the centre-of-mass frame, by interpolating each method's energies.", "values": [{"energy_eV": 1, "distance_Å": {"r²SCAN": 1.974, "LDA": 1.905, "PBE0": 2.006, "ωB97M-V": 2.023, "Hartree–Fock": 2.234, "ZBL": 2.822, "Kr–C": 2.263, "Molière": 2.252}, "formulas'_errors_in_%_of_r²SCAN's_distance": {"ZBL": 43.0, "Kr–C": 14.7, "Molière": 14.1}, "of_the_methods_but_Hartree–Fock": {"spread_in_%_of_r²SCAN's_distance": 6.0, "against_ZBL": "all stop the atoms closer together"}}, {"energy_eV": 3, "distance_Å": {"r²SCAN": 1.881, "LDA": 1.83, "PBE0": 1.903, "ωB97M-V": 1.916, "Hartree–Fock": 2.068, "ZBL": 2.407, "Kr–C": 1.998, "Molière": 2.004}, "formulas'_errors_in_%_of_r²SCAN's_distance": {"ZBL": 28.0, "Kr–C": 6.2, "Molière": 6.5}, "of_the_methods_but_Hartree–Fock": {"spread_in_%_of_r²SCAN's_distance": 4.6, "against_ZBL": "all stop the atoms closer together"}}, {"energy_eV": 10, "distance_Å": {"r²SCAN": 1.7, "LDA": 1.669, "PBE0": 1.711, "ωB97M-V": 1.718, "Hartree–Fock": 1.795, "ZBL": 1.98, "Kr–C": 1.712, "Molière": 1.736}, "formulas'_errors_in_%_of_r²SCAN's_distance": {"ZBL": 16.5, "Kr–C": 0.7, "Molière": 2.1}, "of_the_methods_but_Hartree–Fock": {"spread_in_%_of_r²SCAN's_distance": 2.9, "against_ZBL": "all stop the atoms closer together"}}, {"energy_eV": 30, "distance_Å": {"r²SCAN": 1.477, "LDA": 1.459, "PBE0": 1.479, "ωB97M-V": 1.479, "Hartree–Fock": 1.515, "ZBL": 1.627, "Kr–C": 1.457, "Molière": 1.496}, "formulas'_errors_in_%_of_r²SCAN's_distance": {"ZBL": 10.1, "Kr–C": -1.4, "Molière": 1.3}, "of_the_methods_but_Hartree–Fock": {"spread_in_%_of_r²SCAN's_distance": 1.4, "against_ZBL": "all stop the atoms closer together"}}, {"energy_eV": 100, "distance_Å": {"r²SCAN": 1.205, "LDA": 1.198, "PBE0": 1.204, "ωB97M-V": 1.205, "Hartree–Fock": 1.213, "ZBL": 1.285, "Kr–C": 1.186, "Molière": 1.239}, "formulas'_errors_in_%_of_r²SCAN's_distance": {"ZBL": 6.7, "Kr–C": -1.5, "Molière": 2.9}, "of_the_methods_but_Hartree–Fock": {"spread_in_%_of_r²SCAN's_distance": 0.5, "against_ZBL": "all stop the atoms closer together"}}, {"energy_eV": 300, "distance_Å": {"r²SCAN": 0.969, "LDA": 0.966, "PBE0": 0.969, "ωB97M-V": 0.969, "Hartree–Fock": 0.971, "ZBL": 1.014, "Kr–C": 0.952, "Molière": 1.013}, "formulas'_errors_in_%_of_r²SCAN's_distance": {"ZBL": 4.6, "Kr–C": -1.8, "Molière": 4.5}, "of_the_methods_but_Hartree–Fock": {"spread_in_%_of_r²SCAN's_distance": 0.3, "against_ZBL": "all stop the atoms closer together"}}, {"energy_eV": 1000, "distance_Å": {"r²SCAN": 0.733, "LDA": 0.732, "PBE0": 0.733, "ωB97M-V": 0.733, "Hartree–Fock": 0.734, "ZBL": 0.756, "Kr–C": 0.716, "Molière": 0.776}, "formulas'_errors_in_%_of_r²SCAN's_distance": {"ZBL": 3.1, "Kr–C": -2.3, "Molière": 5.8}, "of_the_methods_but_Hartree–Fock": {"spread_in_%_of_r²SCAN's_distance": 0.2, "against_ZBL": "all stop the atoms closer together"}}, {"energy_eV": 3000, "distance_Å": {"r²SCAN": 0.536, "LDA": 0.535, "PBE0": 0.536, "ωB97M-V": 0.536, "Hartree–Fock": 0.536, "ZBL": 0.554, "Kr–C": 0.528, "Molière": 0.575}, "formulas'_errors_in_%_of_r²SCAN's_distance": {"ZBL": 3.5, "Kr–C": -1.4, "Molière": 7.2}, "of_the_methods_but_Hartree–Fock": {"spread_in_%_of_r²SCAN's_distance": 0.1, "against_ZBL": "all stop the atoms closer together"}}]}, "momentum_transfer_cross_section": {"about": "The classical scattering integral of 1 − cos θ over the impact area, at that energy in the centre-of-mass frame, by our own quadrature. A calculated curve counts only where it's positive, so the pair's attraction is left out. The nuclear stopping is the energy that the moving atom loses to one at rest, integrated over the impact area, and so is that area times half its loss in a head-on collision. It's for the elements' mean masses, and leaves out electronic stopping.", "values": [{"energy_eV": 100, "area_Å²": {"r²SCAN": 5.21, "LDA": 5.14, "PBE0": 5.2, "ωB97M-V": 5.2, "Hartree–Fock": 5.3, "ZBL": 5.96, "Kr–C": 5.0, "Molière": 5.39}, "formulas'_errors_in_%_of_r²SCAN's_area": {"ZBL": 14.5, "Kr–C": -4.0, "Molière": 3.5}, "nuclear_stopping": {"Mo on Au": {"energy_in_the_laboratory_eV": 149, "eV_Å²": {"r²SCAN": 341.0, "ZBL": 391.0}}, "Au on Mo": {"energy_in_the_laboratory_eV": 305, "eV_Å²": {"r²SCAN": 700.0, "ZBL": 802.0}}}}, {"energy_eV": 300, "area_Å²": {"r²SCAN": 3.43, "LDA": 3.4, "PBE0": 3.42, "ωB97M-V": 3.42, "Hartree–Fock": 3.43, "ZBL": 3.78, "Kr–C": 3.3, "Molière": 3.68}, "formulas'_errors_in_%_of_r²SCAN's_area": {"ZBL": 10.2, "Kr–C": -3.6, "Molière": 7.5}, "nuclear_stopping": {"Mo on Au": {"energy_in_the_laboratory_eV": 446, "eV_Å²": {"r²SCAN": 673.0, "ZBL": 742.0}}, "Au on Mo": {"energy_in_the_laboratory_eV": 916, "eV_Å²": {"r²SCAN": 1380.0, "ZBL": 1520.0}}}}, {"energy_eV": 1000, "area_Å²": {"r²SCAN": 2.02, "LDA": 2.01, "PBE0": 2.02, "ωB97M-V": 2.02, "Hartree–Fock": 2.02, "ZBL": 2.16, "Kr–C": 1.93, "Molière": 2.24}, "formulas'_errors_in_%_of_r²SCAN's_area": {"ZBL": 6.8, "Kr–C": -4.4, "Molière": 11.0}, "nuclear_stopping": {"Mo on Au": {"energy_in_the_laboratory_eV": 1487, "eV_Å²": {"r²SCAN": 1320.0, "ZBL": 1410.0}}, "Au on Mo": {"energy_in_the_laboratory_eV": 3053, "eV_Å²": {"r²SCAN": 2720.0, "ZBL": 2900.0}}}}, {"energy_eV": 3000, "area_Å²": {"r²SCAN": 1.13, "LDA": 1.13, "PBE0": 1.13, "ωB97M-V": 1.13, "Hartree–Fock": 1.13, "ZBL": 1.2, "Kr–C": 1.09, "Molière": 1.29}, "formulas'_errors_in_%_of_r²SCAN's_area": {"ZBL": 6.4, "Kr–C": -3.8, "Molière": 14.1}, "nuclear_stopping": {"Mo on Au": {"energy_in_the_laboratory_eV": 4461, "eV_Å²": {"r²SCAN": 2230.0, "ZBL": 2370.0}}, "Au on Mo": {"energy_in_the_laboratory_eV": 9158, "eV_Å²": {"r²SCAN": 4570.0, "ZBL": 4860.0}}}}]}, "electronic_states": {"about": "In r²SCAN. The screening is the energy as a share of the bare nuclei's repulsion. The spin is the excess of electrons with one spin over those with the other, or 2S. Where S² is well over S(S + 1), the determinant mixes several spin states, and its spin needn't be the true ground state's. Other methods' spins are given where their lowest configuration's differs. A dipole is positive if the second atom's end is. The next configuration's energy is over the lowest's, and is given only where one that was run lies within 1 eV. It has to differ in its numbers of σ, π, δ or φ electrons, or of doubly filled orbitals.", "values": [{"distance_Å": 0.35, "screening": 0.081, "electrons": "41 σ, 48 π, 24 δ, 8 φ", "spin": 1, "S²": 0.75, "highest_filled_level_eV": -2.22, "dipole_D": -1.96, "next_configuration_eV": 0.8, "starts_tried": 21}, {"distance_Å": 0.4, "screening": 0.0636, "electrons": "43 σ, 48 π, 24 δ, 6 φ", "spin": 3, "S²": 3.75, "highest_filled_level_eV": -3.15, "dipole_D": -0.26, "spin_in_other_methods": {"Hartree–Fock": 5}, "next_configuration_eV": 0.06, "starts_tried": 25}, {"distance_Å": 0.45, "screening": 0.0498, "electrons": "43 σ, 50 π, 24 δ, 4 φ", "spin": 3, "S²": 3.75, "highest_filled_level_eV": -3.32, "dipole_D": -0.44, "spin_in_other_methods": {"ωB97M-V": 1}, "next_configuration_eV": 0.08, "starts_tried": 24}, {"distance_Å": 0.5, "screening": 0.0394, "electrons": "43 σ, 50 π, 24 δ, 4 φ", "spin": 3, "S²": 3.75, "highest_filled_level_eV": -3.22, "dipole_D": -2.8, "next_configuration_eV": 0.65, "starts_tried": 26}, {"distance_Å": 0.6, "screening": 0.0258, "electrons": "44 σ, 50 π, 23 δ, 4 φ", "spin": 3, "S²": 3.76, "highest_filled_level_eV": -3.32, "dipole_D": -6.67, "spin_in_other_methods": {"Hartree–Fock": 5}, "next_configuration_eV": 0.05, "starts_tried": 22}, {"distance_Å": 0.7, "screening": 0.0175, "electrons": "45 σ, 50 π, 22 δ, 4 φ", "spin": 5, "S²": 8.76, "highest_filled_level_eV": -4.4, "dipole_D": -1.52, "spin_in_other_methods": {"LDA": 3, "ωB97M-V": 3}, "next_configuration_eV": 0.06, "starts_tried": 24}, {"distance_Å": 0.8, "screening": 0.0118, "electrons": "45 σ, 50 π, 22 δ, 4 φ", "spin": 5, "S²": 8.76, "highest_filled_level_eV": -4.34, "dipole_D": -1.18, "next_configuration_eV": 0.33, "starts_tried": 23}, {"distance_Å": 0.9, "screening": 0.00795, "electrons": "45 σ, 50 π, 22 δ, 4 φ", "spin": 5, "S²": 8.76, "highest_filled_level_eV": -4.36, "dipole_D": -0.98, "next_configuration_eV": 0.42, "starts_tried": 17}, {"distance_Å": 1.0, "screening": 0.00541, "electrons": "45 σ, 50 π, 22 δ, 4 φ", "spin": 5, "S²": 8.76, "highest_filled_level_eV": -4.48, "dipole_D": -1.02, "next_configuration_eV": 0.11, "starts_tried": 20}, {"distance_Å": 1.1, "screening": 0.00371, "electrons": "44 σ, 50 π, 23 δ, 4 φ", "spin": 3, "S²": 3.77, "highest_filled_level_eV": -3.7, "dipole_D": -4.58, "spin_in_other_methods": {"Hartree–Fock": 5}, "next_configuration_eV": 0.15, "starts_tried": 20}, {"distance_Å": 1.2, "screening": 0.00257, "electrons": "44 σ, 50 π, 23 δ, 4 φ", "spin": 3, "S²": 3.76, "highest_filled_level_eV": -3.94, "dipole_D": -4.88, "spin_in_other_methods": {"Hartree–Fock": 5}, "next_configuration_eV": 0.22, "starts_tried": 28}, {"distance_Å": 1.3, "screening": 0.00178, "electrons": "45 σ, 49 π, 23 δ, 4 φ", "spin": 3, "S²": 3.76, "highest_filled_level_eV": -4.13, "dipole_D": -0.27, "next_configuration_eV": 0.09, "starts_tried": 19}, {"distance_Å": 1.4, "screening": 0.00123, "electrons": "45 σ, 49 π, 23 δ, 4 φ", "spin": 3, "S²": 3.76, "highest_filled_level_eV": -4.03, "dipole_D": -0.62, "next_configuration_eV": 0.3, "starts_tried": 19}, {"distance_Å": 1.5, "screening": 0.000849, "electrons": "45 σ, 50 π, 22 δ, 4 φ", "spin": 5, "S²": 8.76, "highest_filled_level_eV": -4.04, "dipole_D": -2.1, "spin_in_other_methods": {"LDA": 3, "PBE0": 3, "ωB97M-V": 3}, "next_configuration_eV": 0.14, "starts_tried": 20}, {"distance_Å": 1.6, "screening": 0.000563, "electrons": "45 σ, 50 π, 22 δ, 4 φ", "spin": 5, "S²": 8.77, "highest_filled_level_eV": -4.02, "dipole_D": -1.39, "next_configuration_eV": 0.65, "starts_tried": 16}, {"distance_Å": 1.8, "screening": 0.000208, "electrons": "45 σ, 50 π, 22 δ, 4 φ", "spin": 5, "S²": 8.77, "highest_filled_level_eV": -4.2, "dipole_D": -0.95, "starts_tried": 16}, {"distance_Å": 2.0, "screening": 2.42e-05, "electrons": "45 σ, 50 π, 22 δ, 4 φ", "spin": 5, "S²": 8.77, "highest_filled_level_eV": -4.42, "dipole_D": -1.2, "starts_tried": 17}, {"distance_Å": 2.2, "screening": -6.76e-05, "electrons": "45 σ, 50 π, 22 δ, 4 φ", "spin": 5, "S²": 8.78, "highest_filled_level_eV": -4.64, "dipole_D": -1.73, "starts_tried": 18}, {"distance_Å": 2.4, "screening": -0.000109, "electrons": "45 σ, 50 π, 22 δ, 4 φ", "spin": 5, "S²": 8.79, "highest_filled_level_eV": -4.86, "dipole_D": -2.36, "starts_tried": 18}]}, "convergence_with_the_basis": [{"distance_Å": 0.5, "r²SCAN_eV": {"double_zeta": 3788.4, "triple_zeta": 3762.2, "quadruple_zeta": 3754.8}, "triple_over_quadruple_in_%": 0.2}, {"distance_Å": 1.0, "r²SCAN_eV": {"double_zeta": 261.4, "triple_zeta": 258.5, "quadruple_zeta": 256.3}, "triple_over_quadruple_in_%": 0.8}, {"distance_Å": 1.5, "r²SCAN_eV": {"double_zeta": 27.8, "triple_zeta": 27.04, "quadruple_zeta": 26.85}, "triple_over_quadruple_in_%": 0.7}, {"distance_Å": 1.8, "r²SCAN_eV": {"double_zeta": 5.798, "triple_zeta": 5.52, "quadruple_zeta": 5.483}, "triple_over_quadruple_in_%": 0.7}], "against_VASP": {"about": "How close VASP's PAW files can come. These are other runs than those above: r²SCAN without spin and with Fermi smearing of 0.3 eV, for the pair and its atoms, so that both codes treat spin and occupations alike. The values are free energies. VASP had its PBE-made files, a cubic box of 11 Å and the stated cutoff. Its error is against PySCF with all electrons, and includes those of its frozen cores, its overlapping spheres, its cutoff and its box, and that of PySCF's basis. The box's reached 3.5% in tests with Cs, at 3 eV. VASP's error is given as a percentage only where the all-electron repulsion is over 3 eV. A null is a run that didn't converge or finish, as VASP's may not where its spheres overlap far.", "values": [{"distance_Å": 1.1, "all_electrons_eV": 157.7, "VASP_eV": {"Mo and Au at 400 eV": 61.2, "Mo_pv and Au at 400 eV": 94.85, "Mo_sv_GW and Au_sv_GW at 900 eV": 172.7}, "error_in_%": {"Mo and Au at 400 eV": -61.2, "Mo_pv and Au at 400 eV": -39.8, "Mo_sv_GW and Au_sv_GW at 900 eV": 9.5}}, {"distance_Å": 1.2, "all_electrons_eV": 98.31, "VASP_eV": {"Mo and Au at 400 eV": 40.86, "Mo_pv and Au at 400 eV": 62.3, "Mo_sv_GW and Au_sv_GW at 900 eV": 107.2}, "error_in_%": {"Mo and Au at 400 eV": -58.4, "Mo_pv and Au at 400 eV": -36.6, "Mo_sv_GW and Au_sv_GW at 900 eV": 9.0}}, {"distance_Å": 1.3, "all_electrons_eV": 61.39, "VASP_eV": {"Mo and Au at 400 eV": 28.42, "Mo_pv and Au at 400 eV": 41.12, "Mo_sv_GW and Au_sv_GW at 900 eV": 66.31}, "error_in_%": {"Mo and Au at 400 eV": -53.7, "Mo_pv and Au at 400 eV": -33.0, "Mo_sv_GW and Au_sv_GW at 900 eV": 8.0}}, {"distance_Å": 1.4, "all_electrons_eV": 38.13, "VASP_eV": {"Mo and Au at 400 eV": 20.37, "Mo_pv and Au at 400 eV": 27.31, "Mo_sv_GW and Au_sv_GW at 900 eV": 40.56}, "error_in_%": {"Mo and Au at 400 eV": -46.6, "Mo_pv and Au at 400 eV": -28.4, "Mo_sv_GW and Au_sv_GW at 900 eV": 6.4}}, {"distance_Å": 1.5, "all_electrons_eV": 23.31, "VASP_eV": {"Mo and Au at 400 eV": 14.33, "Mo_pv and Au at 400 eV": 18.03, "Mo_sv_GW and Au_sv_GW at 900 eV": 24.35}, "error_in_%": {"Mo and Au at 400 eV": -38.5, "Mo_pv and Au at 400 eV": -22.7, "Mo_sv_GW and Au_sv_GW at 900 eV": 4.5}}, {"distance_Å": 1.6, "all_electrons_eV": 13.73, "VASP_eV": {"Mo and Au at 400 eV": 9.359, "Mo_pv and Au at 400 eV": 11.44, "Mo_sv_GW and Au_sv_GW at 900 eV": 14.17}, "error_in_%": {"Mo and Au at 400 eV": -31.9, "Mo_pv and Au at 400 eV": -16.7, "Mo_sv_GW and Au_sv_GW at 900 eV": 3.2}}, {"distance_Å": 1.8, "all_electrons_eV": 3.326, "VASP_eV": {"Mo and Au at 400 eV": 2.321, "Mo_pv and Au at 400 eV": 3.063, "Mo_sv_GW and Au_sv_GW at 900 eV": 3.45}, "error_in_%": {"Mo and Au at 400 eV": -30.2, "Mo_pv and Au at 400 eV": -7.9, "Mo_sv_GW and Au_sv_GW at 900 eV": 3.7}}, {"distance_Å": 2.0, "all_electrons_eV": -1.139, "VASP_eV": {"Mo and Au at 400 eV": -1.336, "Mo_pv and Au at 400 eV": -1.109, "Mo_sv_GW and Au_sv_GW at 900 eV": -1.084}}, {"distance_Å": 2.2, "all_electrons_eV": -2.865, "VASP_eV": {"Mo and Au at 400 eV": -2.871, "Mo_pv and Au at 400 eV": -2.835, "Mo_sv_GW and Au_sv_GW at 900 eV": -2.83}}, {"distance_Å": 2.4, "all_electrons_eV": -3.309, "VASP_eV": {"Mo and Au at 400 eV": -3.288, "Mo_pv and Au at 400 eV": -3.293, "Mo_sv_GW and Au_sv_GW at 900 eV": -3.281}}]}, "notes_on_the_results": {"doubts": ["It has no MP2 or CCSD(T), since these atoms' levels have no common gap under which to freeze their cores and leave few enough electrons."]}, "run_times": ["a free atom's levels in PySCF, in r²SCAN and then Hartree–Fock, to choose its frozen core, 2 runs (1 atoms): 10 to 28 s each on 16 vCPUs (AMD EPYC).", "all-electron runs of a free atom in PySCF: a search of its configurations in r²SCAN, and then LDA, PBE0, ωB97M-V, Hartree–Fock, 2 runs (1 atoms): 51 to 142 s each on 16 vCPUs (AMD EPYC, Intel Xeon).", "all-electron runs of the pair at each distance in PySCF: a search of its configurations in r²SCAN, and then LDA, PBE0, ωB97M-V, Hartree–Fock (2 atoms): 9,775 s on 32 vCPUs (Intel Xeon).", "a search of the pair's configurations, in all-electron Hartree–Fock in PySCF (2 atoms): 2,439 s on 32 vCPUs (AMD EPYC).", "all-electron runs of a free atom in PySCF, from each high-spin filling of its s and d orbitals: r²SCAN, LDA, PBE0, ωB97M-V, Hartree–Fock, 2 runs (1 atoms): 73 to 193 s each on 16 vCPUs (AMD EPYC).", "all-electron r²SCAN single points without spin in PySCF, of the pair and its atoms (2 atoms): 415 s on 16 vCPUs (AMD EPYC)."]}